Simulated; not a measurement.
{"formula": "SnGe3Te4", "space_group": "Pmmm", "property": "phonon spectrum", "method": {"name": "harmonic phonons by finite displacements in r²SCAN+rVV10", "program": "Our DFT code for the forces and phonopy 4.13 for the interpolation, with our own scripts for the force constants and sums", "known_error": "In our tests of r²SCAN, 11 of 136 crystals with a measured structure had an imaginary mode, and in 7 crystals whose lowest mode was at 20i to 73i cm⁻¹, VASP's lay within 9 cm⁻¹ of it."}, "notes": ["The force constants are from frozen waves at 10 distinct wavevectors, on a superlattice that is at least 12 Å across.", "The electrons are smeared by 0.15 eV, which weakens any anomaly that comes from the Fermi surface.", "The zone's boundary is listed only where a wave doubles the cell.", "The dispersion's lines are in the reciprocal axes of the conventional cell, and run from Γ up to the wave that doubles the primitive cell. A point with * is interpolated, which is least sure for the lowest branches, and can make a real mode imaginary.", "A negative frequency is an imaginary one.", "Wavevectors q are in the reciprocal axes of the conventional cell.", "The values leave out spin–orbit coupling."], "caution": "Some of these results are doubtful; see the notes after them.", "structure": {"cell": {"a": 4.267, "b": 6.049, "c": 8.554}, "sites": [["Sn", "1a", 0, 0, 0], ["Ge", "1c", 0, 0, 0.5], ["Ge", "2t", 0.5, 0.5, 0.2531], ["Te", "1e", 0, 0.5, 0], ["Te", "1g", 0, 0.5, 0.5], ["Te", "2s", 0.5, 0, 0.2622]], "relaxed_in": "r²SCAN+rVV10", "starting_structure": "a calculated one from the Alexandria database"}, "values": {"has_imaginary_modes": null, "highest_frequency_cm-1": 162, "optical_frequencies_at_gamma_cm-1": null, "frequencies_at_zone_boundary_cm-1": null, "dispersion_cm-1": null, "density_of_states": null, "mean_frequency_cm-1": null, "zero_point_energy_meV_per_atom": null, "vibrational_entropy_J_per_K_mol_atoms": null, "isochoric_heat_capacity_J_per_K_mol_atoms": null}, "ground_state": {"method": "r²SCAN+rVV10", "program": "our DFT code", "energy_above_hull_meV_per_atom": 53, "magnetic_order": "none"}, "notes_on_the_results": {"notes": ["The imaginary modes weren't calculated again with more k-points, although too few can make one where the bands are steep.", "It isn't settled whether any mode is imaginary. The lowest calculated mode is 97i cm⁻¹ at Γ. It has 62% of its kinetic energy on Ge and 35% on Te, and moves the atoms mostly along c. Ge moves furthest.", "This metal's bands cross so steeply that the k-mesh of its ground state shows a gap. In our test on such a metal, KMo₃Se₃, a strongly imaginary mode vanished with three times the k-points along its chains, so only the highest frequency counts as a value.", "The sums over the modes don't count as values, since they need every mode to be real, which is in doubt. With every imaginary mode, which is 6.7% of all, taken as a real one of the same size, the sums over the zone give a mean frequency of 84 cm⁻¹, a zero-point energy of 15.7 meV per atom, and at 298 K an entropy of 50.0 and a heat capacity of 24.6 J/(K·mol of atoms).", "It's calculated as a metal, without LO–TO splitting, so if the real crystal has a gap, the top of each band of modes may be too low.", "The remaining notes are on the crystal's structure and ground state.", "Another structure of this formula, one from Alexandria in space group Pmn2_1, lies 13 meV per atom below the crystal.", "The ground state's bands, in r²SCAN+rVV10, touch or overlap only slightly, and that functional can close a real gap."]}, "run_times": {"this_property": ["Our DFT code, r²SCAN+rVV10 single point (8 atoms, 384 k-points): 22 s on 4 vCPUs (Intel Xeon).", "Our DFT code, r²SCAN+rVV10 single point, 57 runs: from 27 s (8 atoms, 384 k-points) to 5.1 min (32 atoms, 96 k-points) on 16 vCPUs (Intel Xeon), summing to 1.7 h.", "phonopy, phonon spectrum and thermal properties from given force constants (8 atoms): 1 s on 4 vCPUs (Intel Xeon).", "phonopy, phonon density of states from given force constants (8 atoms): 1 s on 4 vCPUs (Intel Xeon).", "phonopy, phonon dispersion from given force constants (8 atoms): 1 s on 4 vCPUs (Intel Xeon).", "Together these used 27 vCPU-hours."]}}